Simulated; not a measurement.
{"formula": "MgNb4VO12", "space_group": "P1", "property": "electric field gradients and quadrupole couplings", "method": {"name": "r²SCAN+U (U = 1 eV on V)", "program": "dft", "known_error": "In our tests on 74 crystals, none a known magnet or with a U, 83 quadrupole couplings lay typically 10% from the measured ones, but small ones can be far off, and in four salts with nearly degenerate d orbitals Fe's Mössbauer splittings were mostly 1.6 to 3 times too large."}, "notes": ["The gradients are for atoms at rest. Vzz is the tensor's principal value of largest size. A coupling is the size of eQVzz/h, for the isotope's tabulated quadrupole moment Q (Stone, IAEA, INDC(NDS)-0833, 2021). A site's number counts its element's sites in the structure's order.", "The gradients are those of the magnetic state, whose order, uneven filling of the orbitals or slight distortion can give a site a gradient or an asymmetry that the structure's symmetry forbids. Where it makes a site's atoms differ, the largest is given. An NQR line leaves out the hyperfine field of that order, which would split it.", "The remaining notes are on the crystal's structure and ground state.", "In our tests on oxides, the gap in r²SCAN with a U missed measured ones by 0.5 eV on average, and was about as often too wide as too narrow.", "r²SCAN+U can choose the wrong magnetic order, or give one to a crystal that really has none."], "caution": "Some of these results are doubtful; see the notes after them.", "structure": {"cell": {"a": 5.194, "b": 5.596, "c": 7.556, "alpha": 94.47, "beta": 90.79, "gamma": 89.82}, "sites": [["Mg", "1a", -0.005, -0.011, 0.0053], ["Nb", "1a", 0.0103, 0.5764, 0.2075], ["Nb", "1a", -0.0251, 0.579, 0.7003], ["Nb", "1a", 0.4682, 0.1145, 0.7328], ["Nb", "1a", 0.5111, 0.1215, 0.2251], ["V", "1a", 0.4977, 0.7289, 0.4117], ["O", "1a", 0.1362, 0.5939, 0.4658], ["O", "1a", 0.1709, 0.2676, 0.1471], ["O", "1a", 0.1925, 0.9117, 0.7869], ["O", "1a", 0.2881, 0.8021, 0.1793], ["O", "1a", 0.3004, 0.3995, 0.7739], ["O", "1a", 0.4033, 0.0866, 0.4721], ["O", "1a", 0.6336, 0.1037, 0.9782], ["O", "1a", 0.6764, 0.4243, 0.2892], ["O", "1a", 0.6931, 0.786, 0.6509], ["O", "1a", 0.7896, 0.8929, 0.2644], ["O", "1a", 0.8012, 0.2966, 0.6753], ["O", "1a", 0.9099, 0.6243, 0.9702]], "relaxed_in": "r²SCAN+U (U = 1 eV on V)", "starting_structure": "a calculated one from the Materials Project"}, "values": {"sites": {"Mg": {"Vzz_1e21_V_per_m2": 1.67, "asymmetry": 0.51, "isotope": "25Mg", "quadrupole_coupling_size_MHz": 8.03, "highest_NQR_line_MHz": 2.3}, "Nb1": {"Vzz_1e21_V_per_m2": -7.54, "asymmetry": 0.66, "Vzz_axis": "at 17° to its shortest bond (to O)", "isotope": "93Nb", "quadrupole_coupling_size_MHz": 58.3, "highest_NQR_line_MHz": 9.37}, "Nb2": {"Vzz_1e21_V_per_m2": 6.76, "asymmetry": 0.69, "Vzz_axis": "at 59° to its shortest bond (to O)", "isotope": "93Nb", "quadrupole_coupling_size_MHz": 52.3, "highest_NQR_line_MHz": 8.37}, "Nb3": {"Vzz_1e21_V_per_m2": -4.86, "asymmetry": 0.36, "Vzz_axis": "at 68° to its shortest bond (to O)", "isotope": "93Nb", "quadrupole_coupling_size_MHz": 37.6, "highest_NQR_line_MHz": 6.2}, "Nb4": {"Vzz_1e21_V_per_m2": -6.57, "asymmetry": 0.87, "Vzz_axis": "at 77° to its shortest bond (to O)", "isotope": "93Nb", "quadrupole_coupling_size_MHz": 50.9, "highest_NQR_line_MHz": 7.93}, "V": {"Vzz_1e21_V_per_m2": 2.41, "asymmetry": 0.35, "isotope": "51V", "quadrupole_coupling_size_MHz": 3.03, "highest_NQR_line_MHz": 0.642}, "O1": {"Vzz_1e21_V_per_m2": -2.33, "asymmetry": 0.68, "isotope": "17O", "quadrupole_coupling_size_MHz": 1.44, "highest_NQR_line_MHz": 0.402}, "O2": {"Vzz_1e21_V_per_m2": 2.36, "asymmetry": 0.93, "isotope": "17O", "quadrupole_coupling_size_MHz": 1.46, "highest_NQR_line_MHz": 0.39}, "O3": {"Vzz_1e21_V_per_m2": -2.12, "asymmetry": 0.76, "isotope": "17O", "quadrupole_coupling_size_MHz": 1.31, "highest_NQR_line_MHz": 0.361}, "O4": {"Vzz_1e21_V_per_m2": -3.42, "asymmetry": 0.26, "isotope": "17O", "quadrupole_coupling_size_MHz": 2.12, "highest_NQR_line_MHz": 0.627}, "O5": {"Vzz_1e21_V_per_m2": -1.67, "asymmetry": 0.45, "isotope": "17O", "quadrupole_coupling_size_MHz": 1.03, "highest_NQR_line_MHz": 0.299}, "O6": {"Vzz_1e21_V_per_m2": -2.23, "asymmetry": 0.36, "isotope": "17O", "quadrupole_coupling_size_MHz": 1.38, "highest_NQR_line_MHz": 0.405}, "O7": {"Vzz_1e21_V_per_m2": -2.47, "asymmetry": 0.92, "isotope": "17O", "quadrupole_coupling_size_MHz": 1.53, "highest_NQR_line_MHz": 0.409}, "O8": {"Vzz_1e21_V_per_m2": -2.45, "asymmetry": 0.45, "isotope": "17O", "quadrupole_coupling_size_MHz": 1.52, "highest_NQR_line_MHz": 0.439}, "O9": {"Vzz_1e21_V_per_m2": -2.87, "asymmetry": 0.65, "isotope": "17O", "quadrupole_coupling_size_MHz": 1.77, "highest_NQR_line_MHz": 0.497}, "O10": {"Vzz_1e21_V_per_m2": -3.49, "asymmetry": 0.22, "isotope": "17O", "quadrupole_coupling_size_MHz": 2.16, "highest_NQR_line_MHz": 0.641}, "O11": {"Vzz_1e21_V_per_m2": -1.68, "asymmetry": 0.27, "isotope": "17O", "quadrupole_coupling_size_MHz": 1.04, "highest_NQR_line_MHz": 0.307}, "O12": {"Vzz_1e21_V_per_m2": 2.46, "asymmetry": 0.5, "isotope": "17O", "quadrupole_coupling_size_MHz": 1.52, "highest_NQR_line_MHz": 0.437}}}, "ground_state": {"method": "r²SCAN+U", "program": "dft", "energy_above_hull_meV_per_atom": 98, "magnetic_order": "antiferromagnetic"}, "notes_on_the_results": {"notes": ["By Löwdin's projections, Nb1's d orbitals hold 3.05 electrons, and dxy + dx²−y² − (dxz + dyz)/2 − dz² is −0.07, with z along the axis of Vzz; Nb2's d orbitals hold 3.01 electrons, and dxy + dx²−y² − (dxz + dyz)/2 − dz² is +0.07, with z along the axis of Vzz; Nb4's d orbitals hold 3.06 electrons, and dxy + dx²−y² − (dxz + dyz)/2 − dz² is −0.08, with z along the axis of Vzz. These counts move charge from anions to cations, so they compare only between sites with like neighbours, and to about 0.03 electron. A positive imbalance makes Vzz more positive, but uneven p orbitals, which aren't counted, often outweigh it.", "Where the asymmetry is near 1, Vzz's sign and axis say little.", "The remaining notes are on the crystal's structure and ground state.", "Another structure of this formula, one from the Materials Project in space group P1 too but with its atoms arranged differently, lies 33 meV per atom below the crystal.", "The electrons with a U may settle in several states, and this is the lowest that a search found in this cell."]}, "run_times": {"this_property": ["r²SCAN+U single point with electric field gradients (36 atoms, 96 k-points, spin-polarised): 70 s on 16 vCPUs (Intel Xeon).", "r²SCAN+U single point (36 atoms, 96 k-points, spin-polarised): 2.5 min on 16 vCPUs (Intel Xeon).", "Together these used 59 vCPU-minutes."]}}